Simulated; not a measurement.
{"formula": "Ca2AlNbO6", "space_group": "P2_1/c", "property": "the electronic and static permittivities, Born charges and optical vibrations at Γ", "method": {"name": "the dielectric response, starting from the crystal as relaxed in r²SCAN+rVV10", "program": "our DFT code", "run_in": "r²SCAN+rVV10", "as_run": ["Our DFT code calculated the response to a field by perturbation theory in r²SCAN, and the vibrations at Γ from displacements in r²SCAN+rVV10, for the relaxed crystal."], "by_quantity": ["birefringence: r²SCAN, of the electrons alone, at long wavelengths; in size", "electronic permittivity: r²SCAN", "refractive index: r²SCAN, of the electrons alone, at long wavelengths"], "in_general": "Perturbation theory gives the electronic permittivity and, except in most magnets, the Born charges. Where it can't take the ground state's functional, another stands in. Harmonic vibrations give the ions' part. Against measurements, r²SCAN's electronic permittivity was typically 5% off (HSE06's 2%), at worst 31% high or 66% low, and the top frequency 3%. Across 120 crystals, r²SCAN's static permittivity was typically 4% off below 20, and 21% above. Our DFT code gives the electrons' response and force constants. A repeat uses VASP. Our own scripts take slopes where runs give only forces or Berry phases, impose symmetry and sum rules, find the modes, and apply Gonze and Lee's formulas."}, "notes": ["Our DFT code calculated the response to a field by perturbation theory in r²SCAN, and the vibrations at Γ from displacements in r²SCAN+rVV10, for the relaxed crystal."], "values": {"electronic_permittivity": "4.24 (in r²SCAN)", "static_permittivity": 22.5, "refractive_index": "2.058 (in r²SCAN)", "birefringence": "0.016 (in r²SCAN)", "lowest_optical_vibration_at_Γ_in_cm⁻¹": 127, "highest_vibration_at_Γ_without_the_longitudinal_shift_in_cm⁻¹": 838, "highest_vibration_at_Γ_with_the_longitudinal_shift_in_cm⁻¹": 838}, "structure": {"cell": {"a": 5.347, "b": 5.412, "c": 9.275, "beta": 125.08}, "sites": [["Ca", "4e", 0.2414, 0.037, 0.749], ["Al", "2a", 0, 0, 0], ["Nb", "2d", 0.5, 0, 0.5], ["O", "4e", 0.1689, 0.2168, 0.4623], ["O", "4e", 0.2451, 0.7078, 0.4618], ["O", "4e", 0.3174, 0.0164, 0.2448]], "relaxed_in": "r²SCAN+rVV10", "starting_structure": "a calculated one from the Open Quantum Materials Database"}, "notes_on_the_results": {"notes": ["Electronic permittivity ε∞, with the ions held: 4.23 along b, and from 4.20 to 4.27 in the plane of a and c, with a mean of 4.24. Well below the gap and above the vibrations, the mean gives a refractive index of 2.058, and the birefringence is 0.016.", "Born charges in e, as means over directions: Ca +2.46, Al +3.95, Nb +6.22, O1 −2.50 (principal values −3.78, −1.87 and −1.86), O2 −2.52 (principal values −3.87, −1.87 and −1.82), O3 −2.51 (principal values −3.82, −1.95 and −1.77).", "Static permittivity, with the ions free and the cell held: 23.0 along b, and from 21.5 to 23.1 in the plane of a and c, with a mean of 22.5. Of the 18.3 that the ions add to the mean, 2.15 comes from the vibration at 302 cm⁻¹ (kinetic energy 49% O and 40% Nb), 1.80 from that at 315 cm⁻¹ (43% O, 39% Nb and 11% Ca) and 1.70 from that at 182 cm⁻¹ (48% O and 37% Ca). The lowest vibration that adds 0.1 or more is at 132 cm⁻¹ (47% Nb and 45% Ca), and adds 0.15. The polar vibrations' mean frequency, weighted by what each adds and taken over inverse squares, is 255 cm⁻¹.", "Optical vibrations at Γ, without the longitudinal shift, run from 127 to 838 cm⁻¹, and number 57. The lowest one's kinetic energy is 47% Nb, 35% Ca and 16% O, and the highest one's 100% O. With the field that a long polar wave brings, the polar vibrations reach 806 cm⁻¹ at most, so the highest frequency is still the 838 of one that isn't polar."]}, "run_times": {"this_calculation": ["Our DFT code, r²SCAN+rVV10 finite-difference Γ-point phonons with their ground state (20 atoms, 36 k-points): 18 min on 16 vCPUs (AMD EPYC).", "Our DFT code, r²SCAN DFPT permittivity and Born charges with their ground state (20 atoms, 36 k-points, 144-point k-mesh for the field's response in a reduced basis): 2.4 min on 16 vCPUs (Intel Xeon).", "Together these used 5.3 vCPU-hours."]}}